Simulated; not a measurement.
{"formula": "K6Si2O7", "space_group": "P2_1/c", "property": "point defect", "of": {"defect": "C on O's site", "site": ["O", "2a", 0, 0, 0]}, "method": {"name": "HSE06 supercell at one k-point, with the atoms held where r²SCAN left them after a search in PBEsol, and corrected for its size", "program": "VASP 6.6.1, with our DFT code for the band gap and the permittivities, and pydefect 0.10.1 for the correction"}, "notes": ["Each charge's spin was chosen at a k-point that splits degenerate levels, and in PBEsol unless another came close there, so a higher one may be the true one. Only the nearest neighbours are listed, so longer bonds may be left out.", "The remaining notes are on the crystal's structure and ground state.", "The gap in r²SCAN is typically 20 to 30% too narrow, by our tests."], "caution": "Some of these results are doubtful; see the notes after them.", "structure": {"cell": {"a": 6.436, "b": 8.87, "c": 10.855, "beta": 124.88}, "sites": [["K", "4e", 0.1028, 0.2179, 0.2224], ["K", "4e", 0.2931, 0.5262, 0.0454], ["K", "4e", 0.4708, 0.149, 0.0857], ["Si", "4e", 0.174, 0.636, 0.6263], ["O", "2a", 0, 0, 0], ["O", "4e", 0.0054, 0.2147, 0.4346], ["O", "4e", 0.2391, 0.5818, 0.7878], ["O", "4e", 0.4279, 0.6589, 0.6287]], "relaxed_in": "r²SCAN", "starting_structure": "a measured one from the Crystallography Open Database"}, "values": {"host_band_gap_eV": 5.25, "stable_charges": [2, 1, 0, -1, -2], "transition_levels": [{"charges": "+2/+1", "above_valence_band_eV": 0.66, "below_conduction_band_eV": 4.59}, {"charges": "+1/0", "above_valence_band_eV": 1.8, "below_conduction_band_eV": 3.45}, {"charges": "0/-1", "above_valence_band_eV": 3.64, "below_conduction_band_eV": 1.62}, {"charges": "-1/-2", "above_valence_band_eV": 4.96, "below_conduction_band_eV": 0.29}]}, "ground_state": {"method": "r²SCAN", "program": "our DFT code", "energy_above_hull_meV_per_atom": 0, "magnetic_order": "none"}, "notes_on_the_results": {"notes": ["Charges from +2 to −2 were calculated, in a supercell of 60 atoms whose images lie 10.9 Å apart. There, at one mean-value k-point, away from Γ, VASP relaxed 18 defect structures with PBEsol, and then, with r²SCAN, the best at each charge that the defect held. A relaxation stops, often at its first step in the second functional, once it is predicted to gain under 4 meV more in the first or 8 meV in the second, and that gain is counted. One that runs out of steps may have up to 50 meV left. The size correction (after Kumagai and Oba) uses a static permittivity of 6.3 to 7.8 by axis. Of three sites it is on the one that is lowest at a charge of −2, by 0.95 and 1.61 eV in PBEsol. Its other charges were started only there, and on another site its levels may differ. Of the four sites that O has, only three were calculated.", "VASP then ran HSE06 on five of the defect's structures and on the perfect cell, with the atoms held. Those are the states that were stable in r²SCAN or might become so, and the hybrid hasn't tested any other charge. The valence-band top is the perfect cell's highest level, moved by r²SCAN's step from its k-point to the true top, and the gap of 5.3 eV is HSE06's by our DFT code.", "As the Fermi level rises through the gap, the defect's charge goes from +2 to +1, then 0, then −1, then −2. (+2/+1) lies 0.66 eV above the valence-band top and 4.59 eV below the conduction-band bottom. (+1/0) lies 1.80 eV above the valence-band top and 3.45 eV below the conduction-band bottom. (0/−1) lies 3.64 eV above the valence-band top and 1.62 eV below the conduction-band bottom. (−1/−2) lies 4.96 eV above the valence-band top and 0.29 eV below the conduction-band bottom.", "Counting from the valence-band top, the study from r²SCAN's energies, in the same gap, has (+2/+1) at 0.58 eV; (+1/0) at 1.61 eV; (0/−1) at 3.64 eV; (−1/−2) at 4.99 eV.", "At a charge of −2, it has 2 Si at 1.75 Å, where O had 2 Si at 1.68 Å. At a charge of −1, with one unpaired electron and 61% of the atoms' spin on one C, it has 2 Si at 1.79 Å, where O had 2 Si at 1.68 Å. At a charge of 0, with two unpaired electrons and 64% of the atoms' spin on one C, it has 2 Si at 1.82 Å, where O had 2 Si at 1.68 Å. At a charge of +1, with one unpaired electron and 62% of the atoms' spin on one C, it has 1 O at 1.50 Å and 1 Si at 1.78 Å, where O had 2 Si at 1.68 Å (of which 1 Si is now 1.89 Å away), and lies 0.3 Å off the site, and one O atom has moved 1.0 Å towards the defect's site. At a charge of +2, it has 1 O at 1.33 Å and 1 Si at 1.81 Å, where O had 2 Si at 1.68 Å (of which 1 Si is now 1.91 Å away), and lies 0.3 Å off the site, and one O atom has moved 1.2 Å towards the defect's site.", "That near the conduction-band bottom, and at so high a charge, (−1/−2) may not lie in the gap at all, given the error of the correction for the cell's size.", "In the study in r²SCAN, the last hole at a charge of +2 is bound hardly more deeply, if at all, than one that traps itself in the perfect crystal, which gains 0.83 eV with its self-interaction avoided. So it may belong or pass to the host, and that charge may not be stable. HSE06 often makes so wide a gap too narrow, by a few tenths of an eV or, in the widest, by over 2 eV, so levels may lie further from one edge or both than is given, and one just inside the true gap may be missed."], "on_the_method": {"known_error": "Only two deep acceptors' levels were checked, which were 0.06 and 0.13 eV deeper than measured."}}, "run_times": {"this_property": ["Our DFT code, r²SCAN single point (30 atoms, 24 k-points): 13 s on 4 vCPUs (AMD EPYC).", "Our DFT code, HSE06 single point (30 atoms, 12 k-points): 91 s on 16 vCPUs (AMD EPYC).", "Our DFT code, r²SCAN single point with band energies (30 atoms, 40 k-points, bands at 4 k-points): 10 s on 16 vCPUs (AMD EPYC).", "Our DFT code, r²SCAN DFPT Γ-point phonons, permittivity and Born charges with their ground state (30 atoms, 24 k-points, further k-points of its own for the field's response): 84 s on 16 vCPUs (AMD EPYC).", "pydefect, finite-size charge corrections, 20 runs: 1 to 3 s each on 4 vCPUs, summing to 41 s.", "Its runs, timed or not, include those on the perfect crystal, and the semilocal search for the defect's structures."]}}